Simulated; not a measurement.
{"property": "capture of carriers at a defect's level", "host": "rutile SnO₂", "formula": "SnO2", "space_group": "P4_2/mnm", "defect": "Cr on a site of Sn", "symbol": "Cr_Sn", "level": "(0/-1)", "series": ["Capture at the levels of Cr_Sn in rutile SnO₂", "Capture at the (0/-1) level of Cr_Sn in rutile SnO₂, alone and with a neighbouring defect", "Capture at the (0/-1) level of defects on a site of Sn in rutile SnO₂", "Capture at the (0/-1) level of Cr on a cation's site, in several hosts"], "method": "Every value is calculated by DFT, and not measured, in our plane-wave PAW DFT code. Each is under its method's name: the screened hybrid HSE06; DD-r²SCAN, which is r²SCAN with a share of 1/ε∞ = 0.243 of unscreened exact exchange; the middle-range hybrid HISS; or plain r²SCAN, whose gap is too narrow. The cell has 120 sites, on r²SCAN's lattice, with one mean-value k-point and smooth cutoffs centred on 510 eV (HSE06 and HISS) and 540 eV (DD-r²SCAN and r²SCAN). Each charge's start came from a search of many sites, shapes and spins in r²SCAN and HSE06. HSE06 relaxed those starts. To find two states that a downhill path joins, one charge's structure is then given the other charge and relaxed. Each method relaxed both states at those spins, and followed each along the line through the minima, with closed shells kept unpolarised. Lower electronic states were searched for at both minima's structures, and not at the other points. The points take a looser SCF tolerance than the default, which moved a test's energy by under 0.2 meV. Where the carrier leaves its orbital on the defect, the difference of the two curves is extended as a straight line. Levels have Kumagai and Oba's correction (Phys. Rev. B 89, 195205), and count from that method's own band edges. The ions beyond the cell are added, as a second vibration that a point charge displaces, to the relaxation energies, Huang–Rhys factors, light, barriers and cross-sections. Cross-sections follow Alkauskas, Yan and Van de Walle (Phys. Rev. B 90, 075202), on each method's anharmonic curves. All take HSE06's electron–phonon coupling with the bands within 26 meV of the edge, uncorrected for the cell's charge, and a point charge's Sommerfeld factor at HSE06's harmonic mean mass. That analysis is by our own code. There is no spin–orbit coupling, dispersion term, vibrational entropy or narrowing of the gap by vibrations.", "lab_check": {"result": "This kind missed most of the marks that were set before it was compared with measurements. Only its levels passed. The figures are HSE06's, mostly for Si, Ge and GaN, and no gate oxide or silicon nitride was checked.", "levels": "Passed in HSE06 and DD-r²SCAN, and missed in the other two. 55 of 57 were found, and missed by 0.13 eV on average (10% of the gap), and by up to 0.67. DD-r²SCAN's missed by 0.13, HISS's by 0.18 and r²SCAN's by 0.28. Differences within a host missed by 0.14 eV, which is 90% of their mean size, though those over 0.2 eV had the right sign in 93% of pairs. The only three in oxides (Ga₂O₃ and ZnO) were all about 0.4 eV too shallow (34 to 71% of their depth). HSE06's gaps of GaN and AlN are 8% too narrow, and the other hybrids' 5 to 16% too wide. Oxides' gaps may be further off.", "relaxation_energies": "Missed. 20 were too large by 0.17 eV on average (53% of the measured mean), as an offset and not a factor, and the other hybrids' were larger still. In GaN about 0.07 eV of that comes from how the measured ones are defined. Changes within a host were good to 28%, and those over 0.1 eV had the right sign in 96% of pairs. Ten phonon energies were 37% too low, largely as they leave out the ions beyond the cell.", "light": "Missed. All 16 energies were too low, by 0.45 eV on average (17%; DD-r²SCAN's missed by 12% and HISS's by 11%) and by up to 1.3 in ZnO, though changes over 0.2 eV within a host all had the right sign. Ten widths in GaN were within 11% on average, but their order was unreliable.", "cross_sections": "Missed badly. 30 of 44 got a value. The 16 that release under three times their relaxation energy were off by a median factor of 10, and by up to 10⁵. The other 14 were off by a median factor of about 6,000, and by up to 10¹⁰ or more, nearly all too low, as were all 7 at attractive centres.", "barriers": "Missed. The cross-sections' own had a value for only 11, which missed by 0.02 eV on average, or as much as their size. Of the 16 classical barriers on the curves, 8 were under 0.1 eV, and the rest were 0.12 to 2.3 eV. So a high barrier or a small cross-section here doesn't show that the real capture is slow."}, "known_error": "A random sample, of 69 levels of 25 defects, was repeated in HSE06 in a cell about twice as large, at one k-point. In gaps over 2 eV the levels moved by 0.3% of the gap on average, the relaxation energies by 1.5% of their mean and the barriers by 5% of theirs. In narrower gaps those were 1.3%, 7% and 27%, the last mostly in a few cases. Cross-sections typically moved under twofold, but at worst by over 10⁵ (in Ge). By the later, fuller set of those repeats, about one in nine distances between the minima, and one in seven Huang–Rhys factors, moved by 10% or more. Searching 26 crossings in all coordinates changed their barriers by about 20% of their mean, and lowered 5 by over 0.1 eV. In a small cell, VASP's HSE06 repeated 172 sums of the two relaxation energies to 0.3% of their mean in the wider gaps, and to 0.5% in the narrower. In one more it ended in another electronic state, and was 55% higher. A barrier that rests on an extended curve is rough. Searching 47 defects again, with three times the random moves, found a state that was over 0.1 eV lower at 5 of their 154 stable charges (3%), all in oxides.", "definitions": "Q is the mass-weighted distance along the straight line from the higher charge's minimum (x = 0) to the lower's (x = 1). A charge's relaxation energy is its energy at the other's structure above its own minimum. Its phonon energy is from the cell's curvature along Q about that minimum, and its Huang–Rhys factor counts the phonons in its relaxation. A barrier on the curves is the least classical energy at which the two states meet, with the carrier at its band's edge. Tunnelling or a crossing off the line can make a real activation energy far lower, and a repulsive centre's field adds to it. Marcus's is (released − λ)²/4λ, for the mean relaxation energy λ, where the two are within twofold. A capture is inverted if it releases more than the final charge's relaxation energy. Light's energies are vertical ones, between the level and that band's edge. They're given where they lie in the gap and both charges keep the carrier on the defect, and don't show that it glows. A width is at half height, for a Gaussian. It takes one vibration along the line for all those in the cell, and so is narrower than they would give wherever soft and stiff ones both take part. A cross-section is for direct capture by many phonons alone, into one final structure, and is the coefficient over √(3kT/m), with the density-of-states mass. It leaves out capture through excited or hydrogen-like states, other vibrations, Auger capture and light, so a real one can be far larger. The carrier is taken to be in its band, though many oxides trap holes by themselves. A host's atom between the sites, with an empty site beside it, has sometimes just swung aside by about 1 Å, with its bonds whole. A small v is a vacancy.", "band_gap_eV": {"HSE06": 2.86, "DD-r²SCAN": 3.99, "HISS": 4.05, "r²SCAN": 1.78}, "level_above_valence_band_eV": {"HSE06": 1.65, "DD-r²SCAN": 1.82, "HISS": 1.76, "r²SCAN": 1.28}, "distance_between_the_minima_u½Å": {"HSE06": 1.07, "DD-r²SCAN": 1.09, "HISS": 1.14, "r²SCAN": 0.99}, "longest_move_of_an_atom_Å": {"HSE06": 0.09, "DD-r²SCAN": 0.1, "HISS": 0.1, "r²SCAN": 0.08}, "part_of_each_relaxation_energy_from_ions_beyond_the_cell_eV": 0.28, "states": [{"charge": 0, "net_spin_μB": 2, "structure_in_HSE06": "One Cr lies on a 6-fold site of Sn, with 6 O at 1.93 to 1.96 Å.", "relaxation_energy_eV": {"HSE06": 0.84, "DD-r²SCAN": 0.88, "HISS": 0.94, "r²SCAN": 0.72}, "phonon_energy_meV": {"HSE06": 65, "DD-r²SCAN": 66, "HISS": 67, "r²SCAN": 62}, "Huang_Rhys_factor": {"HSE06": 12.0, "DD-r²SCAN": 13.0, "HISS": 13.0, "r²SCAN": 11.0}}, {"charge": -1, "net_spin_μB": 3, "structure_in_HSE06": "One Cr lies on a 6-fold site of Sn, with 6 O at 2.02 Å.", "relaxation_energy_eV": {"HSE06": 0.86, "DD-r²SCAN": 0.91, "HISS": 0.97, "r²SCAN": 0.75}, "phonon_energy_meV": {"HSE06": 64, "DD-r²SCAN": 66, "HISS": 66, "r²SCAN": 63}, "Huang_Rhys_factor": {"HSE06": 13.0, "DD-r²SCAN": 13.0, "HISS": 14.0, "r²SCAN": 11.0}}], "electron_capture": {"reaction": "Cr_Sn(0) + e⁻ → Cr_Sn(-1)", "centre": "neutral", "energy_released_eV": {"HSE06": 1.21, "DD-r²SCAN": 2.17, "HISS": 2.29, "r²SCAN": 0.5}, "barrier_on_the_curves_eV": {"HSE06": 0.03, "r²SCAN": 0.02}, "Marcus's_barrier_eV": {"HSE06": 0.04, "DD-r²SCAN": 0.45, "HISS": 0.47, "r²SCAN": 0.02}, "emitted_light_eV": {"HSE06": 0.35, "DD-r²SCAN": 1.26, "HISS": 1.32}, "its_width_at_0_K_eV": {"DD-r²SCAN": 0.6, "HISS": 0.62}, "absorbed_light_that_frees_the_carrier_eV": {"HSE06": 2.05, "DD-r²SCAN": 3.05, "HISS": 3.23, "r²SCAN": 1.22}, "doubts_on_the_cross_section": "The coupling along the line is very weak, as it is where symmetry forbids it, so other vibrations, or a band just past the edge, may carry the capture.", "direct_multiphonon_cross_section_at_300_K_cm²": {"HSE06": 2.9e-19, "DD-r²SCAN": 3.7e-22, "HISS": 2.8e-22, "r²SCAN": 2.2e-19}, "its_range_among_the_hybrids_in_decades": 3.0, "in_HSE06": {"coupling_eV_per_u½Å": 0.0007, "coupling_taken_at": "Cr_Sn(-1)", "Sommerfeld_factor_at_300_K": 1.0, "coefficient_at_300_K_cm³_per_s": 7.2e-12, "cross_section_cm²": {"150 K": 3.9e-19, "450 K": 2.6e-19}, "its_activation_energy_near_300_K_eV": -0.01}}, "hole_capture": {"reaction": "Cr_Sn(-1) + h⁺ → Cr_Sn(0)", "centre": "attractive", "energy_released_eV": {"HSE06": 1.65, "DD-r²SCAN": 1.82, "HISS": 1.76, "r²SCAN": 1.28}, "barrier_rests_on_an_extended_curve_in": "DD-r²SCAN", "Marcus's_barrier_eV": {"HSE06": 0.19, "DD-r²SCAN": 0.24, "HISS": 0.17, "r²SCAN": 0.1}, "emitted_light_eV": {"HSE06": 0.81, "DD-r²SCAN": 0.94, "HISS": 0.82, "r²SCAN": 0.55}, "its_width_at_0_K_eV": {"HSE06": 0.56, "DD-r²SCAN": 0.57, "HISS": 0.59}, "absorbed_light_that_frees_the_carrier_eV": {"HSE06": 2.51, "DD-r²SCAN": 2.73, "HISS": 2.73}, "doubts_on_the_cross_section": "An attractive centre often captures much faster through its hydrogen-like states.", "direct_multiphonon_cross_section_at_300_K_cm²": {"HSE06": 1.9e-15, "DD-r²SCAN": 6.5e-16, "HISS": 2.8e-15, "r²SCAN": 9.7e-15}, "its_range_among_the_hybrids_in_decades": 0.6, "in_HSE06": {"coupling_eV_per_u½Å": 0.042, "coupling_taken_at": "Cr_Sn(0)", "Sommerfeld_factor_at_300_K": 17.0, "coefficient_at_300_K_cm³_per_s": 1.8e-08, "cross_section_cm²": {"150 K": 2.6e-15, "450 K": 2.1e-15}, "its_activation_energy_near_300_K_eV": 0.0}}, "agreement_between_methods": {"the_level_lies": {"in the gap's upper half": "HSE06 and r²SCAN", "in the gap's lower half": "DD-r²SCAN and HISS"}, "the_lower_barrier_on_the_curves_is": {"the electron's": "HSE06 and r²SCAN", "the hole's": "DD-r²SCAN and HISS"}, "the_electron's_capture_is": {"inverted": "HSE06, DD-r²SCAN and HISS", "not inverted": "r²SCAN"}, "the_hole's_capture_is": {"inverted": "HSE06, DD-r²SCAN, HISS and r²SCAN"}, "range_of_λ_among_the_hybrids_as_percent_of_its_mean": 12}, "atoms_in_HSE06": {"orbital_that_takes_the_carrier": "By Löwdin's projections at x = 0.5 and one k-point, which can make like atoms differ, it has 71% on Cr1 (mostly d), 7% on O1 (mostly p) and 7% on O2 (mostly p), and 0% on the half of the atoms that is furthest from the defect.", "bonds_and_near_distances_that_change_most_Å_from_0_to_-1": ["O1–Cr1 1.931 → 2.025", "O2–Cr1 1.931 → 2.025", "Sn1–O1 2.109 → 2.043", "Sn2–O1 2.109 → 2.043", "Sn3–O2 2.109 → 2.043", "Sn4–O2 2.109 → 2.043"], "columns": "atom | place at x = 0, in Å from the defect's middle | move to x = 1, in Å | moments at x = 0 and 1, in μB | Bader charges likewise", "nearest_atoms": ["Cr1 | 0.00 0.00 0.00 | 0.00 0.00 0.00 | 1.97 2.80 | 2.20 1.97", "O1 | 1.37 1.36 0.00 | 0.07 0.07 0.00 | -0.03 0.02 | -1.22 -1.29", "O2 | -1.37 -1.36 0.00 | -0.07 -0.07 0.00 | -0.03 0.02 | -1.22 -1.29", "O3 | -0.89 0.89 1.50 | -0.02 0.02 0.06 | 0.01 0.02 | -1.25 -1.30", "O4 | 0.89 -0.89 -1.50 | 0.02 -0.02 -0.06 | 0.01 0.02 | -1.25 -1.30", "O5 | 0.89 -0.89 1.50 | 0.02 -0.02 0.06 | 0.01 0.02 | -1.25 -1.30", "O6 | -0.89 0.89 -1.50 | -0.02 0.02 -0.06 | 0.01 0.02 | -1.25 -1.30", "Sn1 | 2.35 2.34 1.59 | 0.00 0.00 -0.01 | 0.00 0.00 | 2.62 2.62", "Sn2 | 2.35 2.34 -1.59 | 0.00 0.00 0.01 | 0.00 0.00 | 2.62 2.62", "Sn3 | -2.35 -2.34 1.59 | 0.00 0.00 -0.01 | 0.00 0.00 | 2.62 2.62", "Sn4 | -2.35 -2.34 -1.59 | 0.00 0.00 0.01 | 0.00 0.00 | 2.62 2.62"]}, "curves_in_HSE06": {"columns": "x | Q in u½Å | the cell's energy in eV above its own minimum, of Cr_Sn(0) | of Cr_Sn(-1). Brackets mark a point that the curve leaves out, as one charge's electrons are changing their state there or before it, and a dash one that wasn't obtained.", "points": ["-2.02 | -2.17 | 2.614 | –", "-1.51 | -1.62 | 1.411 | (3.436)", "-1.00 | -1.08 | 0.609 | 2.399", "-0.50 | -0.53 | 0.145 | 1.320", "0.00 | 0.00 | 0.000 | 0.583", "0.25 | 0.27 | 0.036 | 0.326", "0.50 | 0.54 | 0.142 | 0.144", "0.75 | 0.81 | 0.316 | 0.036", "1.00 | 1.07 | 0.556 | 0.000", "1.49 | 1.61 | 1.217 | 0.138", "2.03 | 2.18 | 2.202 | 0.597", "2.58 | 2.77 | (2.854) | 1.398", "3.16 | 3.40 | – | 2.599"]}, "host_crystal": {"primitive_cell_Å": ["0.0000 0.0000 3.2007", "4.7596 0.0000 0.0000", "0.0000 4.7596 0.0000"], "supercell_matrix": [[-2, 2, -1], [2, -1, -2], [-2, -2, 1]], "nearest_image_Å": 12.4, "means_over_directions_in_r²SCAN": {"optical_permittivity": 4.12, "static_permittivity": 11.2, "mean_longitudinal_optical_phonon_meV": 79}, "masses_of_one_band_and_valley_in_HSE06": {"electron": {"density_of_states": 0.23, "harmonic_mean": 0.23}, "hole": {"density_of_states": 1.4, "harmonic_mean": 1.4}}}, "run_times": ["HSE06 relaxation and search for lower electronic states in our DFT code, 3 runs (120 atoms): 22 to 36 s each on one H100.", "HSE06 in our DFT code: both charges' relaxations, the points of both curves, and the searches for lower electronic states (120 atoms): 182 s on one H100.", "HSE06 relaxation of the perfect supercell, and band edges in the primitive cell, in our DFT code (120 atoms): 16 s on one H200.", "HSE06 electron–phonon couplings with the band edges in our DFT code (120 atoms): 135 s on one H100.", "DD-r²SCAN in our DFT code: both charges' relaxations, the points of both curves, and the searches for lower electronic states (120 atoms): 233 s on one H100.", "DD-r²SCAN relaxation of the perfect supercell, and band edges in the primitive cell, in our DFT code (120 atoms): 12 s on one H200.", "HISS in our DFT code: both charges' relaxations, the points of both curves, and the searches for lower electronic states (120 atoms): 240 s on one H100.", "HISS relaxation of the perfect supercell, and band edges in the primitive cell, in our DFT code (120 atoms): 22 s on one H200.", "r²SCAN in our DFT code: both charges' relaxations, the points of both curves, and the searches for lower electronic states (120 atoms): 679 s on 32 vCPUs (AMD EPYC 9755).", "r²SCAN relaxation of the perfect supercell, and band edges in the primitive cell, in our DFT code (120 atoms): 14 s on 32 vCPUs (Intel Xeon)."]}